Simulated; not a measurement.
{"formula": "PrGa", "space_group": "Cmcm", "property": "plasma frequency and Fermi velocity", "method": {"name": "r²SCAN", "program": "Our DFT code and BoltzTraP2 26.3.1", "known_error": "In our tests on 28 metals, its plasma frequencies missed the measured ones by 13% in the median and were mostly too high, most of all in the magnets Fe and FeSn, at 1.7 and 2.6 times the measured."}, "notes": ["BoltzTraP2 interpolated the bands from 288 irreducible k-points. The sums over the Fermi surface are at 300 K, without spin–orbit coupling. The plasma frequency is Drude's, unscreened. All electrons are taken to have one mean free path λ, which isn't calculated. Correlations that make electrons heavier are left out.", "These are the figures of the magnetic order that is given, and can change much with that order.", "The remaining notes are on the crystal's structure and ground state.", "Pr is calculated as trivalent, with its 4f electrons held in the core, so their moment and levels are left out. Its PAW file is pslibrary's, regenerated with an added f projector that was set by agreement with VASP."], "caution": "The crystal's structure or ground state is in some doubt; see the notes after the results.", "values": {"plasma_frequency_eV": 2.87, "rms_fermi_velocity_1e5_m_per_s": 3.2, "resistivity_times_mean_free_path_1e-16_ohm_m2": 21.2, "lowest_plasma_frequency_eV": 2.46, "highest_plasma_frequency_eV": 3.38, "resistivity_times_mean_free_path_along_best_axis_1e-16_ohm_m2": 15.4, "resistivity_times_mean_free_path_along_worst_axis_1e-16_ohm_m2": 28.6, "spin_polarisation_of_current_percent": 16}, "structure": {"cell": {"a": 4.512, "b": 11.367, "c": 4.211}, "sites": [["Pr", "4c", 0, 0.1402, 0.25], ["Ga", "4c", 0, 0.4314, 0.25]], "relaxed_in": "r²SCAN", "starting_structure": "a calculated one from the Materials Project"}, "ground_state": {"method": "r²SCAN", "program": "our DFT code", "energy_above_hull_meV_per_atom": 0, "magnetic_order_without_4f_moments": "ferromagnetic"}, "notes_on_the_results": {"notes": ["The plasma frequency is 3.38 eV along c, 2.67 along b and 2.46 along a, with a root mean square of 2.87.", "The resistivity times λ is 15.4 × 10⁻¹⁶ Ω m² along c, 23.9 along b and 28.6 along a, with a harmonic mean of 21.2.", "The mean plasma frequency is 2.19 eV for the majority spin and 1.85 eV for the minority spin, which add in squares. In these sums the two spins have 0.60 and 0.23 states per eV and atom, with root-mean-square velocities of 2.86 and 3.93 × 10⁵ m/s. With one relaxation time, the current's spin polarisation is 16%, in favour of the majority spin.", "The remaining notes are on the crystal's structure and ground state.", "Learned potentials relaxed some other structures of this formula and put them higher, and DFT didn't calculate them, so one may still be lower.", "DFT often gives a metal weak moments, outside its 4f shells, that the real one lacks, so this one's may not be real."]}, "run_times": {"this_property": ["Our DFT code, r²SCAN single point with band energies, 3 runs (4 atoms, 1,944 k-points, spin-polarised): from 11 s (bands at 126 k-points) to 21 s (bands at 288 k-points) on 16 vCPUs (AMD EPYC), summing to 46 s.", "BoltzTraP2, band interpolation and Boltzmann transport, 2 runs (4 atoms, 9 bands): 6 s (126 irreducible k-points) and 6 s (288 irreducible k-points) on 4 vCPUs (Intel Xeon).", "Together these used 13 vCPU-minutes."]}}